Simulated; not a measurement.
{"formula": "CdCO3", "space_group": "R-3c", "property": "the elastic constants, and the bulk, shear and Young's moduli", "method": {"name": "small strains, starting from the crystal as relaxed in vdW-DF3-opt2", "program": "VASP 6.6.1", "run_in": "vdW-DF3-opt2", "as_run": ["VASP strained the relaxed crystal, in vdW-DF3-opt2."], "by_quantity": ["bulk modulus: vdW-DF3-opt2, Hill's mean"], "in_general": "The cell is strained slightly along each independent direction, its atoms are relaxed, and the elastic constants are read from the stresses, in the ground state's own method and magnetic order. The moduli are Hill's means for a dense polycrystal at 0 K. They say how a perfect crystal gives at first, and nothing of when it yields or breaks. Our DFT code, VASP or ABINIT gives the forces and stresses, and our own scripts fit the constants to them. Outside our DFT code they also relax the atoms, and they correct VASP's stress for its cutoff."}, "notes": ["VASP strained the relaxed crystal, in vdW-DF3-opt2."], "values": {"bulk_modulus_in_GPa": 101, "shear_modulus_in_GPa": 35, "Young's_modulus_in_GPa": 93}, "structure": {"cell": {"a": 4.971, "c": 16.148}, "sites": [["Cd", "6b", 0, 0, 0], ["C", "6a", 0, 0, 0.25], ["O", "18e", 0.2603, 0, 0.25]], "relaxed_in": "vdW-DF3-opt2", "starting_structure": "a measured one from the Crystallography Open Database"}, "notes_on_the_results": {"notes": ["Elastic constants in GPa (atoms relaxed under strains of about 1%, x along a and y in the plane of a and b): C₁₁ = 186, C₁₂ = 96.8, C₁₃ = 77.8, C₃₃ = 100, C₄₄ = 35.0, C₁₄ = 14.3.", "A polycrystal, by Hill's mean: bulk modulus 101 GPa, shear modulus 34.6 GPa, Young's modulus 93.3 GPa, Poisson's ratio 0.35."]}, "run_times": {"this_calculation": ["The learned potential PET-OMat, finite-difference Hessian to precondition DFT's relaxation, 4 runs (10 atoms): 5 s each on 4 vCPUs (AMD EPYC), summing to 20 s.", "VASP, vdW-DF3-opt2 relaxation in a fixed cell for the elastic constants, 4 runs (10 atoms, 196 k-points): from 2.3 min (3 steps) to 3.8 min (4 steps) on 16 vCPUs (AMD EPYC), summing to 11 min.", "Together these used 3.0 vCPU-hours."]}}